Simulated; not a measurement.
{"formula": "TaNbW6", "space_group": "Cmmm", "property": "relaxed structure and formation energy", "method": {"name": "r²SCAN", "program": "dft", "known_error": "On alloys and other crystals with few anions or none in our tests, it missed measured formation enthalpies by 0.05 eV per atom and volumes by 1.5% on average. Its competing phases and elements may have used any of our builds. Put on one zero, their energies agreed within 0.13 meV per atom in nine of ten, but about one magnetic run in fifty ended in another state."}, "notes": ["A learned potential took the relaxation's first steps, and DFT finished it. No distortion of lower symmetry was looked for, except any that an order of spins or orbitals brings, so the crystal may be unstable against one.", "The values with spin–orbit coupling rest on a further run, with no atom moved. All the others leave it out.", "The hull is built from a list of measured and predicted phases of these elements, in the same method. Most of those were relaxed by a learned potential and then loosely by DFT, which in a few left the potential's cell as it was.", "In our tests the cohesive energies of 22 transition metals missed by 0.4 eV per atom on average, and a compound carries its elements' errors in proportion.", "The states at the Fermi level are averaged over about 0.1 eV.", "A label such as W1 counts that element's sites, in the structure's order.", "The formation energy is relative to bcc Ta, bcc Nb and bcc W."], "caution": "Some of these results are doubtful; see the notes after them.", "values": {"formation_energy_eV_per_atom": -0.071, "energy_above_hull_meV_per_atom": 8, "cohesive_energy_eV_per_atom": 7.85, "band_gap_eV": 0.0, "states_at_fermi_level_per_eV_per_atom": 0.36, "unenhanced_sommerfeld_coefficient_mJ_per_K2_per_mol_of_atoms": 0.84, "density_g_per_cm3": 17.51, "volume_Å3_per_atom": 16.32, "magnetic_order": "none", "formation_energy_with_spin_orbit_eV_per_atom": -0.066, "band_gap_with_spin_orbit_eV": 0.0, "states_at_fermi_level_with_spin_orbit_per_eV_per_atom": 0.34, "dimensions_of_bonding": 3, "is_polar": false, "nearest_neighbours_Å": {"W–W": 2.76, "Nb–W": 2.77, "Ta–W": 2.77}, "neighbours": {"Ta": "12 W (8 at 2.77 and 4 at 3.19 Å) and 2 Nb at 3.19 Å", "Nb": "12 W (8 at 2.77 and 4 at 3.20 Å) and 2 Ta at 3.19 Å", "W1": "2 Ta at 2.77 Å, 2 Nb at 2.77 Å and 10 W (4 at 2.77, 2 at 3.19 and 4 at 3.20 Å)", "W2": "10 W (4 at 2.76 to 2.77 and 6 at 3.19 to 3.20 Å), 2 Nb at 2.77 Å and 2 Ta at 2.77 Å", "W3": "10 W (2 at 2.76, 6 at 2.77 and 2 at 3.19 Å), 2 Ta at 3.19 Å and 2 Nb at 3.20 Å"}, "lowest_mixture_of_other_formulas": [{"formula": "NbW3", "space_group": "Fm-3m", "share_of_atoms": 0.5, "formation_energy_eV_per_atom": -0.062, "structure_is_by_analogy": true}, {"formula": "TaW5", "space_group": "Cmmm", "share_of_atoms": 0.25, "formation_energy_eV_per_atom": -0.076, "structure_is_from": "Alexandria"}, {"formula": "TaW2", "space_group": "I4/mmm", "share_of_atoms": 0.25, "formation_energy_eV_per_atom": -0.119, "structure_is_from": "OQMD"}], "energy_above_that_mixture_meV_per_atom": 8}, "structure": {"cell": {"a": 6.389, "b": 9.037, "c": 4.522}, "sites": [["Ta", "2a", 0, 0, 0], ["Nb", "2b", 0.5, 0, 0], ["W", "4e", 0.25, 0.25, 0], ["W", "4h", 0.2506, 0, 0.5], ["W", "4j", 0, 0.249, 0.5]], "relaxed_in": "r²SCAN", "before_relaxation": {"source": "a calculated one from the Alexandria database", "space_group": "Cmmm", "cell": {"a": 6.421, "b": 9.06, "c": 4.548}, "sites": [["Ta", "2a", 0, 0, 0], ["Nb", "2b", 0.5, 0, 0], ["W", "4e", 0.25, 0.25, 0], ["W", "4h", 0.2503, 0, 0.5], ["W", "4j", 0, 0.2491, 0.5]]}}, "notes_on_the_results": {"notes": ["Another structure of this formula, one from OQMD in space group P4/mmm, lies 5 meV per atom below the crystal. That structure has a formation energy of −0.076 eV per atom and 16.3 Å³ per atom, and is listed with 8 atoms in its primitive cell. On its own mesh of k-points, that structure's gap is zero in r²SCAN.", "No lower state came from starting with parallel spins."]}, "run_times": {"relaxation_and_ground_state": ["The learned potential PET-MAD, first guess at the structure, which DFT may not use (8 atoms): 12 s on 4 vCPUs (Intel Xeon).", "r²SCAN single point, 5 runs (8 atoms): from 9 s (240 k-points, light settings) to 25 s (672 k-points) on 4 vCPUs (Intel Xeon), summing to 78 s.", "r²SCAN relaxation, 2 runs (8 atoms, 6 steps): 8 s (672 k-points) and 14 s (256 k-points) on 16 vCPUs.", "r²SCAN single point with band energies (8 atoms, 360 k-points, bands at 283 k-points): 12 s on 16 vCPUs (Intel Xeon).", "r²SCAN single point with density of states (8 atoms, 216 k-points, 1,728-point k-mesh for the density of states): 9 s on 16 vCPUs (Intel Xeon).", "r²SCAN+SOC single point with density of states (8 atoms, 216 k-points, 1,728-point k-mesh for the density of states): 33 s on 16 vCPUs (Intel Xeon).", "Together these used 26 vCPU-minutes."]}}